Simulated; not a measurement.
{"formula": "Ho4Si2O7S3", "space_group": "I4_1/amd", "property": "Bader charges", "method": {"name": "r²SCAN, with Bader's analysis of the density", "program": "our DFT code", "known_error": "In our tests on ten compounds of lanthanides with 4f in the core, our DFT code's charge on the lanthanide was 0.03 to 0.08 e higher than VASP's, and no other element's differed by more."}, "notes": ["Sites are numbered by element in the order of the structure's list, and are given only where an element's atoms differ by 0.05 e or more.", "A Bader charge is not an oxidation state: in a salt it's usually smaller, and in an alloy it also counts how the atoms share the space.", "Our own script averages the atoms' charges, and gives any maximum of the density on a bond between two like atoms of a non-metal or metalloid to those atoms.", "The remaining notes are on the crystal's structure and ground state.", "Ho is calculated as trivalent, with its 4f electrons held in the core, so their moment and levels are left out. Its PAW file is pslibrary's, regenerated with an added f projector that was set by agreement with VASP.", "The gap in r²SCAN is usually too narrow, but the 4f levels that are left out, above all Pr's and Tb's, can really lie inside a wide gap, and make the real one narrower still."], "structure": {"origin_choice": 2, "cell": {"a": 11.603, "c": 13.541}, "sites": [["Ho", "16g", 0.1723, 0.4223, 0.875], ["Ho", "16h", 0, 0.0135, 0.3406], ["Si", "16h", 0, 0.1246, 0.0959], ["O", "8e", 0, 0.25, 0.1488], ["O", "16h", 0, 0.0166, 0.1737], ["O", "32i", 0.1234, 0.1087, 0.0413], ["S", "4a", 0, 0.75, 0.125], ["S", "4b", 0, 0.25, 0.375], ["S", "16f", 0.3539, 0, 0]], "relaxed_in": "r²SCAN", "starting_structure": "a measured one from the Crystallography Open Database"}, "values": {"mean_charges_e": {"Ho": 2.15, "Si": 3.32, "O": -1.61, "S": -1.33}, "charges_of_unlike_sites_e": {"O1": -1.71, "O2": -1.58, "O3": -1.6}, "mean_basin_volumes_Å3": {"Ho": 13.6, "Si": 2.7, "O": 12.9, "S": 25.9}}, "ground_state": {"method": "r²SCAN", "program": "our DFT code", "energy_above_hull_meV_per_atom": 0, "magnetic_order_without_4f_moments": "none"}, "run_times": {"this_property": ["Our DFT code, r²SCAN single point with Bader charges (64 atoms, 75 k-points): 1.8 min on 16 vCPUs (Intel Xeon)."]}}